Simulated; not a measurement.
{"film": "amorphous InGaZnO₄", "defect": "one H in an oxygen vacancy", "series": "Single H atoms in oxygen vacancies in amorphous InGaZnO₄, from site to site", "method": "Plane-wave PAW DFT in our DFT code, at the one k-point (¼, ¼, ¼) and at the film's own fixed lattice. r²SCAN found the structures, with the middle of a smooth cutoff at 330 eV in the searches and then at 540 eV. HSE06, DD-PBE0 and HISS are single points at those structures, at 510 eV. DD-PBE0 has 1/ε∞ = 0.276 of exact exchange, by the film's calculated ε∞, and HISS is a double range-separated hybrid. An even number of electrons was relaxed without spin, and then tested for a lower magnetic state in r²SCAN, but in the hybrids only at saddles with a narrow gap. \"HSE06, relaxed\" is no single point, but has each structure converged again in HSE06. At each charge DFT relaxed starting structures about the site, and for a full shell that stayed there a learned potential proposed more. The lowest form at the site was taken, which needn't be the lowest in the cell. Where hops were searched, it then settled, step by step, into any lower minimum that it reaches with its electrons kept, either over less than 0.2 eV or, if that minimum is no hop away, by a way no higher than its lowest hop. Values are for the settled form unless they say otherwise. Only forms with the H on metal were searched, and a hydroxyl beside trapped electrons may lie lower. Further electrons count as the defect's if a metal within 4.2 Å of the H has a good share of them, so their trap may be a new bond beside it. Some starts at −1 moved metals or an O by 1 to 3 Å to make room for one, and how fast such a form arises is unknown. The learned potential followed up only the first round of those starts, and only where that gave a new or lower form. A formation energy has the Fermi level at the conduction edge, counts O from ½O₂ and H from ½H₂ at rest, and has Kumagai and Oba's correction for a charge's images. A level (q/q′) is the Fermi level at which those charges tie. Levels are counted from the same method's conduction edge in the perfect cell, with its atoms at rest, so a negative one is in the gap and a positive one in the band. That edge is at Γ, from a 2×2×2 mesh. Electrons that spread over more than a quarter of the atoms are the band's, and give no value. Atoms' shares and charges, lengths and harmonic wavenumbers are r²SCAN's. A free energy adds the ideal gas and three modes for each atom that comes or goes, and no other change in the film's vibrations or edges. To see whether the glass itself had relaxed, each full shell's form was undone, with any missing O put back in the best of up to 25 holes. A form one hop away wasn't, and may include such a gain. It's the end of one of the lowest few hops, and others may end lower. In, Ga and Zn count as bonded to O within 2.65, 2.35 and 2.5 Å, and to H within 2.45, 2.2 and 2.25. A bond to O is broken or made if it passes that by 0.15 Å on both sides. Coordinates are in Å from the O, the vacant site, the H or the middle of two H.", "film's_making": "The film is modelled by 8 cubic, periodic and stoichiometric cells of 168 atoms, with no surface and no hydrogen of their own. A learned potential cooled each from a melt, at 10 K/ps from 1,900 to 700 K, at no pressure. r²SCAN relaxed the cells to zero pressure, though a cube keeps a shear stress of about 1 GPa, and aged them: it put a vacancy (neutral, and +2) or a proton at each O, or a hydride beside each metal atom, relaxed, undid that and relaxed again, and kept any form that was over 0.04 eV lower with no O–O or metal–metal bond. A wider search can still find lower ones. A sputtered or ALD film isn't made so, and its structure may differ.", "known_errors": "At 34 sites r²SCAN's search was repeated with twice the effort and another seed. Of their 60 forms, 49 kept their energy within 0.05 eV. Seven came out lower, by up to 0.4 eV (about 30% of r²SCAN's gap), and four higher, by up to 0.75. Forms in five compositions were relaxed again in cells eight times as large, in r²SCAN at the lower cutoff and with no new search. Some bare vacancies then gave their electrons to the band, and fell by 0.4 to 1.5 eV (30% of r²SCAN's gap or more), so the small cell can hold forms that a film wouldn't. They were all three neutral ones whose filled level lay within 0.3 eV of the conduction edge, three of 13 from there to 0.7, and seven of nine at +1 within 0.6, but none of 13 deeper forms. With electrons kept at the defect, 39 levels moved by 0.05 eV (root mean square; 4% of that gap), and 81 formation energies by 0.06, but 20 others, in which more than five atoms move over 0.5 Å, by 0.18 (15%). At the same structures, 16 r²SCAN levels differed in VASP by 0.04 eV, and 40 formation energies by 0.07 (root mean squares; 3 and 5% of the gap). From each method's conduction edge, 29 levels lay on average 0.57 eV higher in r²SCAN than in the RPA with G₀W₀'s edge, and 0.40 higher in HSE06 (19 and 14% of G₀W₀'s gap). DD-PBE0's and HISS's differed from the RPA's by 2 and 5% of it (root mean squares), though their gaps are 17% wider. Those tests were made before starts that rearrange the film were added at −1. With about twice the starts, that form's energy then stayed within 0.05 eV at 11 of 16 sites, fell at two, by up to 0.7 eV (about half of r²SCAN's gap), and rose at three, by up to 0.5. In cells eight times as large, 20 forms with two electrons trapped beside one H were relaxed again too. Five of the nine whose filled level lay over r²SCAN's conduction edge or within 0.3 eV of it gave them to the band, but none of 11 deeper ones. With their electrons kept, their levels moved by 0.05 eV (root mean square; 3% of r²SCAN's gap). ", "lab_check": "We found no measured thermodynamic level or formation energy of this defect in an amorphous film, so those and their trends with composition are unchecked. In crystalline ZnO, r²SCAN makes H on an O site a shallow donor, as is observed. Five of hydrogen's harmonic wavenumbers in crystalline ZnO and In₂O₃ were 5.3% from measured ones in r²SCAN (root mean square, with the stretches' anharmonicity taken out), which just misses our bar of 5%. This defect's two were 8% low and 5% high. HSE06's gap of amorphous InGaZnO₄ is 21% under measured ones, and DD-PBE0's and HISS's are 8 to 9% over.", "cell": {"atoms": "In24 Ga24 Zn24 O96", "side_Å": 12.96, "film's_density_g/cm³": 5.84}, "site": "cell 4, site 162 (InGaZn), an O that was chosen at random, apart from its cell's others", "that_O_in_the_perfect_film": {"its_metals_(and_how_many_O_each_has)": "Ga at 1.86 Å (4 O), Zn at 1.97 Å (5 O), In at 2.21 Å (6 O)", "Bader_charge_e": -1.32, "electron's_potential_energy_over_the_mean_at_O_eV": 0.04, "atoms_within_3.5_Å_xyz": "O 0.00 0.00 0.00; Ga -1.39 0.02 -1.24; Zn 0.07 -1.94 0.35; In -0.19 1.22 1.84; Ga 0.56 2.25 -1.41; O 1.11 -2.00 -1.64; O -1.07 1.62 -2.04; O 0.30 2.80 0.39; O -2.00 -1.67 1.30; O 1.66 -1.86 1.64; Ga 2.03 -0.48 -2.18; O 2.01 1.30 1.95; In 2.99 -0.28 0.99; O -3.13 -0.05 -0.58; O -1.57 -1.36 -2.45; O -2.30 1.38 1.80; O 1.58 1.25 -2.57; O -0.30 -0.32 3.35"}, "cell's_gap_eV": {"r²SCAN": 1.54, "HSE06": 2.65, "DD-PBE0": 3.6, "HISS": 3.55, "HSE06, relaxed": 2.73}, "calculated_static_permittivity_in_the_correction": 13.1, "charges": [{"charge": "+1", "starting_structures": "23", "hydrogen_is": "H on metal", "hydrogen": [{"nearest_O_Å": 2.595, "its_metals": "Ga at 1.63 Å (3 O), Zn at 1.84 Å (4 O)", "Bader_charge_e": -0.47}], "from_the_chosen_site_Å": 0.42, "film's_change": {"furthest_move": "Zn by 0.60 Å", "move_over_0.5_Å": "1 Zn", "bonds_broken": "1 Zn–O"}, "atoms_within_3.5_Å_xyz": "H 0.00 0.00 0.00; Ga -1.15 0.14 -1.15; Zn 0.28 -1.74 0.55; O 1.38 -1.71 -1.38; O -0.79 1.76 -1.85; O -1.65 -1.48 1.50; In 0.15 1.53 2.28; O 1.76 -1.30 1.75; Ga 0.82 2.45 -1.24; O -2.85 0.08 -0.40; O 0.63 2.77 0.59; O -1.34 -1.22 -2.36; Ga 2.37 -0.26 -1.99; O -1.93 1.57 1.96; O 1.87 1.45 -2.36; Ga -2.97 0.03 1.56; O -0.57 -3.38 -0.10", "H's_wavenumbers_cm⁻¹": [1618, 980, 713], "formation_energy_eV": {"r²SCAN": 3.35, "HSE06": 3.32, "DD-PBE0": 3.74, "HISS": 3.79, "HSE06, relaxed": 3.35}, "of_which_the_images'_correction_in_r²SCAN_eV": 0.1, "to_add_for_a_free_energy_eV": {"for its H, against 0.05 bar of H₂": {"100 °C": 0.32, "250 °C": 0.44}, "note": "Those two gases can't be in equilibrium together. In H₂, water sets a far lower potential for O, which wasn't calculated."}}, {"charge": "0", "starting_structures": "12, of which 4 gave electrons to the conduction band", "hydrogen_is": "H on metal", "hydrogen": [{"nearest_O_Å": 2.447, "its_metals": "Ga at 1.73 Å (4 O), In at 2.05 Å (4 O)", "Bader_charge_e": -0.52}], "trapped_electrons": {"of_the_highest_filled_level": "Ga with 3 O has 27% (and gains 0.48 e), Zn with 4 O has 13% (and gains 0.15 e)", "closest_of_those_metals": "Ga–Zn at 2.68 Å, against 2.92 in the perfect film"}, "from_the_chosen_site_Å": 1.54, "film's_change": {"furthest_move": "Zn by 0.75 Å", "move_over_0.5_Å": "1 Zn", "bonds_broken": "1 In–O and 1 Zn–O"}, "trapped_electrons'_Kohn–Sham_level_eV": {"r²SCAN": -0.24, "HSE06": -0.82, "DD-PBE0": -1.7, "HISS": -1.47, "HSE06, relaxed": -0.82}, "formation_energy_eV": {"r²SCAN": 4.89, "HSE06": 4.79, "DD-PBE0": 4.84, "HISS": 5.14, "HSE06, relaxed": 4.79}}, {"charge": "−1", "starting_structures": "124, of which 69 gave electrons to the conduction band and 2 trapped their charge elsewhere in the film", "hydrogen_is": "H on metal", "hydrogen": [{"nearest_O_Å": 2.604, "its_metals": "Ga at 1.59 Å (3 O), In at 2.45 Å (5 O)", "Bader_charge_e": -0.45}], "trapped_electrons": {"of_the_highest_filled_level": "Ga with 4 O has 23% (and gains 0.71 e), Zn with 3 O has 22% (and gains 0.48 e)", "closest_of_those_metals": "Ga–Zn at 2.57 Å, against 3.13 in the perfect film"}, "from_the_chosen_site_Å": 0.41, "film's_change": {"furthest_move": "O by 1.56 Å", "move_over_0.5_Å": "10 O, 2 Zn, 2 Ga and 1 In", "bonds_broken": "1 In–O, 2 Ga–O and 3 Zn–O", "bonds_made": "1 In–O, 2 Ga–O and 4 Zn–O"}, "atoms_within_3.5_Å_xyz": "H 0.00 0.00 0.00; Ga -0.90 -0.01 -1.31; Zn 0.87 -2.13 0.22; In 0.27 1.38 2.00; O -1.71 -1.54 1.22; O 1.93 -1.15 1.44; O -0.43 1.60 -2.11; O 1.28 -1.61 -1.73; O -2.70 0.12 -0.73; Ga 0.98 2.38 -1.22; O 2.34 1.22 -1.14; O -1.86 1.46 1.72; O 0.60 2.97 0.53; Ga -2.90 -0.05 1.24; O -1.26 -1.23 -2.64; In 3.26 0.18 0.47; O 0.04 -0.18 3.35; O 2.45 1.61 1.86", "H's_wavenumbers_cm⁻¹": [1720, 771, 703], "trapped_electrons'_Kohn–Sham_level_eV": {"r²SCAN": -0.55, "HSE06": -1.17, "DD-PBE0": -2.03, "HISS": -1.71, "HSE06, relaxed": -1.18}, "formation_energy_eV": {"r²SCAN": 4.78, "HSE06": 4.51, "DD-PBE0": 4.15, "HISS": 4.52, "HSE06, relaxed": 4.47}, "of_which_the_images'_correction_in_r²SCAN_eV": 0.11, "to_add_for_a_free_energy_eV": {"note": "Those two gases can't be in equilibrium together. In H₂, water sets a far lower potential for O, which wasn't calculated."}}], "level_(+1/−1)_from_the_conduction_edge_eV": {"r²SCAN": 0.72, "HSE06": 0.59, "DD-PBE0": 0.21, "HISS": 0.36, "HSE06, relaxed": 0.56}, "stable_charge_at_the_conduction_edge,_before_any_hop": {"r²SCAN": "+1", "HSE06": "+1", "DD-PBE0": "+1", "HISS": "+1", "HSE06, relaxed": "+1"}, "those_methods_agree_on_it": true, "formation_energy_of_this_site's_vacancy_with_no_H,_before_any_settling_elsewhere,_by_charge_eV": {"+2": {"r²SCAN": 3.87, "HSE06": 4.05, "DD-PBE0": 4.89, "HISS": 4.96, "HSE06, relaxed": 4.09}, "0": {"r²SCAN": 4.07, "HSE06": 3.87, "DD-PBE0": 3.93, "HISS": 4.2, "HSE06, relaxed": 3.87}}, "energy_of_filling_it_from_H₂,_for_each_H,_with_electrons_at_the_conduction_edge_eV": {"from charge 0 to +1": {"r²SCAN": -0.72, "HSE06": -0.55, "DD-PBE0": -0.2, "HISS": -0.41, "HSE06, relaxed": -0.52}, "from charge +2 to +1": {"r²SCAN": -0.52, "HSE06": -0.72, "DD-PBE0": -1.15, "HISS": -1.16, "HSE06, relaxed": -0.74}}, "notes": ["At charge 0, in r²SCAN, the highest filled level lies over the conduction edge or within 0.6 eV of it, so in a larger cell the band may take its electrons.", "At charge −1, the film doesn't go back once the defect is undone, but in r²SCAN stays 0.10 eV over where it began."], "note_on_the_runs": "A run of rough relaxations has up to four, with the time of all and the steps of the longest.", "run_times": ["rough r²SCAN relaxations of a search, in our DFT code, 65 runs (168 atoms): 55 to 2,112 s each on 4 vCPUs (AMD EPYC, AMD EPYC 9755, Intel Xeon).", "relaxations with a learned potential, and not DFT, 2 runs (168 atoms): 7 s each on one shared H100.", "rough r²SCAN relaxations of a search, in our DFT code, 8 runs (168 atoms): 92 to 345 s each on 8 vCPUs (AMD EPYC, Intel Xeon).", "r²SCAN relaxation and single point, in our DFT code, 5 runs (168 atoms): 221 to 463 s each on 8 vCPUs (AMD EPYC, AMD EPYC 9755).", "single points in HSE06, DD-PBE0, HISS, with the search for lower states, in our DFT code, 3 runs (168 atoms): 44 to 140 s each on one H100.", "HSE06 relaxation and single point, in our DFT code, 3 runs (168 atoms): 23 to 62 s each on one H100.", "single points in HSE06, DD-PBE0, HISS, with the search for lower states, in our DFT code, 2 runs (168 atoms): 39 to 51 s each on one H200.", "HSE06 relaxation and single point, in our DFT code, 2 runs (168 atoms): 22 to 25 s each on one H200.", "r²SCAN force constants by finite differences, in our DFT code, 3 runs (168 atoms): 221 to 278 s each on 8 vCPUs (AMD EPYC, AMD EPYC 9755).", "the molecule O₂ in each method, in our DFT code (2 atoms): 231 s on 8 vCPUs (AMD EPYC).", "the molecule H₂ in each method, in our DFT code (2 atoms): 114 s on 8 vCPUs (AMD EPYC).", "r²SCAN relaxation and single point, in our DFT code (168 atoms): 13 s on one H200.", "single points in r²SCAN, HSE06, DD-PBE0, HISS, with the search for lower states, in our DFT code (168 atoms): 118 s on one H200.", "single points in HSE06, with the search for lower states, in our DFT code (168 atoms): 38 s on one H200."]}